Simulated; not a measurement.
{"material": "amorphous SiO₂/largely crystalline HfO₂ with an oxide layer of 50% W and 50% Zr", "family": "dipole layers between amorphous silica and largely crystalline hafnia", "design": {"dopant": "W", "codopant": "Zr", "share": 50}, "added_cations_1e14_per_cm2": {"W": 3.63, "Zr": 3.63}, "method": "Learned potentials made this structure. NEP89 quenched the two films, and PET-MAD relaxed them, and then, with every mass set to 25 u, melted the middle of the stack at 5000 K, held it at 3200 K for 4.5 ps, cooled it to 1400 K in 9 ps and then to 100 K, and relaxed it. r²SCAN at 500 eV (PAW, Γ point, dipole correction) then relaxed it for up to 12 steps, towards 0.12 eV/Å. Atoms tagged 0 stayed where the potentials put them, and those tagged 2 moved as one body. The undoped stacks' and crystalline oxides' values were calculated beforehand in the DFT code, with the same PAW files. A threshold shift is the vacuum step of a blank, which is the same stack with a layer of HfO₂, less this stack's.", "check_against_measurements": "This method missed its check: for six elements, differences between mean shifts were 0.32 V off, where 0.25 was allowed and predicting no change gives 0.44. That supports a large change's direction, and not its size. The other quantities are unchecked. No measured shift was compared for W. No measured shift was compared for Zr.", "limits": "There is no silicon channel, gate metal or fixed charge, and the layer was put at the interface by hand. The potentials have no explicit long-range electrostatics. PET-MAD's energies favour large dipoles more than r²SCAN's do, so it probably exaggerates differences between layers. The slab's free faces can set its gap. The melt's height is fixed by an assumed volume for each oxide, which the added thickness mostly repeats.", "note": "This is one small glass. Its step scatters from glass to glass by 0.6 to 1.2 V, depending on the layer, so only the mean of many is a prediction. A state's shares are as the DFT code divides it among the atoms, and another division would give other shares.", "zero_of_the_shifts": "The blank only adds HfO₂ to HfO₂, which should shift nothing, yet its vacuum step lies 0.26 ± 0.05 V from that of the stack with no layer, for an unknown cause. So the zero of these shifts is unsure by about that much, and those from the blank were mostly more negative than the measured ones. This layer's mean shift is negative from the blank and positive from the stack with no layer, so the calculation doesn't show which way it moves a threshold.", "threshold_shift_of_all_cells_V": {"mean": -0.053, "standard_error": 0.065, "cells": 128, "mean_from_the_stack_with_no_layer": 0.211}, "r2SCAN": {"vacuum_step_hafnia_less_silica_eV": -1.251, "slab_gap_eV": 3.327, "highest_filled_state_shares": {"O": 0.95, "Si": 0.0, "Hf": 0.05, "Zr": 0.0, "W": 0.01}, "lowest_empty_state_shares": {"O": 0.37, "Si": 0.0, "Hf": 0.03, "Zr": 0.05, "W": 0.55}, "threshold_shift_V": 0.367, "largest_force_left_eV_per_angstrom": 0.119, "dopants": {"W": {"effective_coordination_number": 4.48, "oxygen_bond_angstrom": 1.837, "share_of_its_oxygens_on_Si": 0.05, "share_of_its_oxygens_on_Hf": 0.58}, "Zr": {"effective_coordination_number": 4.88, "oxygen_bond_angstrom": 2.051, "share_of_its_oxygens_on_Si": 0.06, "share_of_its_oxygens_on_Hf": 0.61}}, "Si_O_Si_bridges": 47, "oxygens_on_one_Si": 2, "O_O_bonds": 0}, "structure_from_the_learned_potentials": {"cell_angstrom": [10.5, 10.5, 30.0], "elements": "O Si O O O O Si O O O Si O O Si O O Si Si Si O O Si O O O Si Si O Si O O O Si O O Si Si O O Si O Si O Si O O O O Si Si O O Si O O Si O O Si O O O O O O O Si O O O Si O O O Hf O O O O O Hf O O Hf O O Hf O O O Hf O O O Hf O O O Hf O Hf O O O O O O O O O O O Hf O O Hf Hf Hf O O Hf O O Hf Hf Hf Hf Hf Hf Hf O O O Hf Hf Hf O O O O O O Hf O Zr O O O W O O Zr O Zr O W O O O O O W O O O O W O O O O Zr", "tags": "0100100010110011011101001011001101001001100010000001001000010111011011111122122211121122122121122121112221121222221121222221212221111111211112121111111111111111111111111111", "positions_angstrom": [[7.891, 5.193, 6.402], [9.27, 1.874, 10.491], [6.822, 0.282, 8.131], [1.609, 0.13, 8.082], [1.908, 1.638, 10.359], [0.536, 1.276, 5.96], [8.693, 3.921, 7.066], [8.406, 7.182, 8.103], [3.513, 9.128, 11.983], [0.491, 7.145, 7.995], [8.749, 4.846, 10.127], [7.776, 1.675, 9.943], [2.058, 3.404, 5.452], [9.74, 7.282, 9.042], [9.831, 6.084, 10.147], [6.806, 8.452, 9.865], [4.563, 2.6, 8.34], [2.329, 8.164, 11.427], [2.221, 5.134, 11.54], [7.335, 5.628, 10.377], [5.439, 8.671, 7.835], [9.876, 9.421, 11.281], [3.94, 5.146, 5.313], [1.858, 6.798, 5.722], [2.556, 5.324, 9.942], [4.308, 0.776, 6.012], [6.391, 6.985, 10.532], [0.877, 8.891, 11.734], [6.03, 9.64, 8.985], [7.02, 7.79, 5.929], [6.021, 9.936, 12.452], [3.988, 1.211, 11.983], [7.302, 1.797, 8.398], [9.741, 8.739, 9.79], [4.41, 7.724, 5.567], [0.564, 7.515, 6.399], [7.104, 8.721, 12.77], [9.622, 7.086, 5.771], [4.414, 2.258, 5.263], [3.216, 2.325, 11.087], [9.751, 0.589, 11.392], [1.221, 1.483, 8.884], [6.127, 2.892, 8.438], [3.434, 6.524, 6.049], [0.595, 5.732, 14.861], [3.928, 3.719, 7.386], [5.436, 10.142, 5.654], [4.317, 1.161, 7.603], [8.194, 6.815, 6.522], [3.628, 3.622, 5.797], [8.135, 2.38, 7.114], [3.729, 5.612, 14.479], [0.884, 2.815, 6.381], [3.536, 6.479, 7.659], [10.145, 1.656, 9.151], [1.424, 10.497, 6.46], [8.848, 4.271, 8.626], [2.868, 0.084, 5.724], [5.616, 8.594, 6.218], [9.192, 3.482, 11.021], [0.703, 9.109, 6.141], [5.201, 4.851, 16.72], [2.956, 3.703, 11.922], [4.987, 10.292, 10.036], [10.112, 3.799, 6.292], [4.102, 2.751, 9.838], [3.431, 6.565, 9.281], [1.507, 2.741, 7.897], [4.928, 6.552, 9.956], [6.446, 7.37, 12.114], [4.644, 10.248, 11.64], [2.648, 7.905, 9.836], [7.535, 6.247, 16.538], [0.997, 10.102, 18.739], [10.153, 0.608, 23.208], [8.405, 9.992, 22.921], [10.224, 1.034, 20.713], [6.653, 9.67, 24.733], [8.404, 7.268, 22.729], [8.401, 2.019, 22.721], [6.914, 5.268, 18.09], [7.382, 3.359, 16.922], [6.371, 6.074, 21.183], [4.902, 8.523, 24.31], [8.809, 9.495, 19.258], [6.389, 3.358, 21.154], [1.402, 8.524, 24.313], [1.402, 4.746, 22.923], [3.241, 10.079, 17.113], [4.902, 9.993, 22.918], [8.402, 3.27, 24.307], [3.365, 6.159, 21.051], [8.403, 4.744, 22.921], [9.52, 3.396, 14.643], [8.68, 7.749, 20.641], [3.154, 1.977, 24.677], [3.157, 7.229, 24.686], [7.015, 9.302, 17.369], [6.652, 5.857, 23.212], [3.238, 0.745, 21.002], [6.805, 10.146, 19.295], [2.565, 7.3, 16.482], [4.9, 4.745, 22.922], [6.649, 7.229, 24.681], [6.652, 1.978, 24.675], [4.948, 9.097, 18.891], [10.423, 8.657, 20.944], [4.899, 7.27, 22.726], [2.983, 8.608, 20.285], [4.9, 2.019, 22.721], [10.149, 1.976, 24.68], [1.402, 9.994, 22.92], [3.152, 0.608, 23.206], [1.399, 7.272, 22.731], [10.116, 3.552, 20.939], [8.235, 2.608, 20.685], [8.404, 8.522, 24.312], [0.769, 6.532, 16.821], [3.151, 9.67, 24.733], [1.399, 2.021, 22.723], [4.901, 3.27, 24.307], [10.154, 9.669, 24.737], [10.15, 7.227, 24.689], [1.386, 7.447, 20.628], [10.152, 5.86, 23.215], [10.027, 4.977, 19.415], [1.401, 3.272, 24.309], [6.654, 0.607, 23.206], [3.151, 5.86, 23.214], [3.086, 10.277, 19.054], [8.021, 1.363, 19.103], [10.143, 6.146, 21.113], [6.549, 0.763, 21.08], [4.892, 4.794, 20.568], [4.944, 7.685, 20.476], [4.894, 1.973, 20.577], [6.652, 4.418, 24.735], [6.78, 8.619, 20.652], [1.525, 4.137, 19.24], [8.181, 4.093, 19.285], [5.256, 3.556, 18.977], [10.152, 4.417, 24.737], [1.425, 2.564, 20.599], [3.15, 4.418, 24.737], [9.367, 2.878, 16.725], [3.541, 2.654, 16.744], [8.428, 6.542, 19.081], [2.438, 1.83, 18.876], [3.992, 6.121, 16.07], [8.621, 8.937, 12.176], [10.423, 2.37, 18.572], [5.515, 2.492, 17.146], [0.791, 6.692, 18.849], [8.031, 8.053, 16.124], [9.966, 7.922, 16.356], [9.92, 0.449, 18.797], [9.464, 0.731, 17.04], [5.654, 0.857, 16.041], [3.411, 3.381, 20.979], [2.437, 6.665, 12.12], [0.972, 2.625, 16.238], [10.152, 4.82, 13.693], [7.302, 8.622, 14.365], [5.168, 1.005, 18.736], [10.104, 4.75, 17.306], [8.814, 5.801, 13.295], [2.025, 3.2, 17.531], [2.456, 4.933, 16.973], [5.254, 6.266, 19.034], [5.087, 7.616, 15.943], [0.743, 4.754, 12.179], [5.04, 9.561, 16.66]]}, "structure_after_r2SCAN": {"cell_angstrom": [10.5, 10.5, 30.0], "elements": "O Si O O O O Si O O O Si O O Si O O Si Si Si O O Si O O O Si Si O Si O O O Si O O Si Si O O Si O Si O Si O O O O Si Si O O Si O O Si O O Si O O O O O O O Si O O O Si O O O Hf O O O O O Hf O O Hf O O Hf O O O Hf O O O Hf O O O Hf O Hf O O O O O O O O O O O Hf O O Hf Hf Hf O O Hf O O Hf Hf Hf Hf Hf Hf Hf O O O Hf Hf Hf O O O O O O Hf O Zr O O O W O O Zr O Zr O W O O O O O W O O O O W O O O O Zr", "tags": "0100100010110011011101001011001101001001100010000001001000010111011011111122122211121122122121122121112221121222221121222221212221111111211112121111111111111111111111111111", "positions_angstrom": [[7.891, 5.193, 6.402], [9.265, 1.875, 10.491], [6.822, 0.282, 8.131], [1.609, 0.13, 8.082], [1.904, 1.648, 10.36], [0.536, 1.276, 5.96], [8.693, 3.921, 7.066], [8.406, 7.182, 8.103], [3.52, 9.09, 11.971], [0.491, 7.145, 7.995], [8.729, 4.858, 10.122], [7.775, 1.674, 9.941], [2.058, 3.404, 5.452], [9.74, 7.282, 9.042], [9.82, 6.086, 10.14], [6.816, 8.469, 9.867], [4.563, 2.6, 8.34], [2.314, 8.15, 11.412], [2.256, 5.108, 11.496], [7.313, 5.639, 10.337], [5.439, 8.671, 7.835], [9.88, 9.423, 11.262], [3.94, 5.146, 5.313], [1.858, 6.798, 5.722], [2.598, 5.303, 9.909], [4.308, 0.776, 6.012], [6.387, 6.997, 10.522], [0.878, 8.898, 11.718], [6.03, 9.64, 8.985], [7.02, 7.79, 5.929], [6.019, 9.952, 12.398], [3.97, 1.184, 11.98], [7.302, 1.797, 8.398], [9.747, 8.747, 9.77], [4.41, 7.724, 5.567], [0.564, 7.515, 6.399], [7.1, 8.743, 12.718], [9.622, 7.086, 5.771], [4.414, 2.258, 5.263], [3.222, 2.314, 11.09], [9.746, 0.587, 11.384], [1.221, 1.483, 8.884], [6.127, 2.892, 8.438], [3.434, 6.524, 6.049], [0.444, 5.756, 14.567], [3.928, 3.719, 7.386], [5.436, 10.142, 5.654], [4.317, 1.161, 7.603], [8.194, 6.815, 6.522], [3.628, 3.622, 5.797], [8.135, 2.38, 7.114], [3.908, 5.647, 14.126], [0.884, 2.815, 6.381], [3.536, 6.479, 7.659], [10.144, 1.666, 9.153], [1.424, 10.497, 6.46], [8.848, 4.271, 8.626], [2.868, 0.084, 5.724], [5.616, 8.594, 6.218], [9.158, 3.485, 11.027], [0.703, 9.109, 6.141], [5.245, 4.869, 16.436], [3.02, 3.706, 11.916], [4.954, 10.276, 10.011], [10.112, 3.799, 6.292], [4.112, 2.72, 9.839], [3.435, 6.572, 9.271], [1.507, 2.741, 7.897], [4.924, 6.584, 9.949], [6.435, 7.38, 12.103], [4.624, 10.231, 11.614], [2.63, 7.897, 9.821], [7.615, 6.258, 16.241], [1.072, 10.15, 18.437], [10.219, 0.68, 22.906], [8.472, 10.063, 22.619], [10.281, 1.067, 20.415], [6.72, 9.741, 24.431], [8.47, 7.34, 22.427], [8.467, 2.09, 22.42], [6.978, 5.311, 17.8], [7.427, 3.418, 16.679], [6.442, 6.142, 20.876], [4.968, 8.594, 24.008], [8.866, 9.541, 18.964], [6.457, 3.43, 20.856], [1.468, 8.596, 24.012], [1.468, 4.817, 22.622], [3.34, 10.088, 16.808], [4.968, 10.064, 22.616], [8.468, 3.341, 24.006], [3.425, 6.233, 20.757], [8.469, 4.815, 22.619], [9.45, 3.355, 14.399], [8.739, 7.799, 20.338], [3.22, 2.048, 24.375], [3.223, 7.3, 24.384], [7.061, 9.364, 17.129], [6.719, 5.929, 22.91], [3.295, 0.83, 20.697], [6.868, 10.214, 19.029], [2.587, 7.306, 16.037], [4.966, 4.816, 22.62], [6.715, 7.301, 24.379], [6.718, 2.049, 24.373], [5.017, 9.176, 18.632], [10.487, 8.704, 20.628], [4.965, 7.341, 22.424], [3.034, 8.679, 19.983], [4.966, 2.09, 22.419], [10.215, 2.047, 24.378], [1.468, 10.065, 22.619], [3.218, 0.68, 22.904], [1.465, 7.343, 22.429], [10.214, 3.601, 20.632], [8.309, 2.686, 20.395], [8.47, 8.593, 24.01], [0.831, 6.546, 16.512], [3.217, 9.742, 24.432], [1.465, 2.092, 22.422], [4.967, 3.341, 24.005], [10.22, 9.74, 24.435], [10.216, 7.298, 24.388], [1.457, 7.505, 20.326], [10.218, 5.931, 22.913], [10.117, 5.02, 19.116], [1.467, 3.343, 24.008], [6.72, 0.678, 22.904], [3.217, 5.931, 22.912], [3.168, 10.337, 18.742], [8.089, 1.429, 18.835], [10.199, 6.204, 20.803], [6.593, 0.833, 20.79], [4.956, 4.866, 20.27], [5.007, 7.757, 20.176], [4.966, 2.044, 20.277], [6.718, 4.489, 24.433], [6.848, 8.684, 20.374], [1.603, 4.177, 18.917], [8.264, 4.169, 19.005], [5.301, 3.61, 18.699], [10.218, 4.488, 24.435], [1.55, 2.626, 20.308], [3.216, 4.489, 24.435], [9.392, 2.856, 16.466], [3.57, 2.686, 16.433], [8.49, 6.628, 18.745], [2.502, 1.879, 18.566], [4.053, 6.138, 15.741], [8.621, 8.926, 12.138], [10.496, 2.397, 18.275], [5.557, 2.558, 16.843], [0.887, 6.723, 18.538], [8.141, 8.088, 15.993], [10.071, 7.995, 16.137], [9.997, 0.486, 18.537], [9.501, 0.746, 16.77], [5.724, 0.935, 15.731], [3.47, 3.453, 20.699], [2.375, 6.644, 12.082], [1.002, 2.65, 15.919], [10.062, 4.76, 13.422], [7.288, 8.716, 14.312], [5.228, 1.072, 18.43], [10.191, 4.751, 17.02], [8.727, 5.693, 12.913], [2.057, 3.242, 17.205], [2.507, 4.968, 16.618], [5.31, 6.328, 18.738], [5.138, 7.626, 15.729], [0.763, 4.643, 12.004], [5.142, 9.626, 16.328]]}, "run_times": ["melt and quench of 2 cells with the learned potential PET-MAD, 64 runs (172 atoms): 2,809 to 6,011 s each on 4 vCPUs (AMD EPYC, Intel Xeon).", "r²SCAN relaxation, 128 runs (172 atoms): 131 to 934 s each on 16 vCPUs (AMD EPYC, Intel Xeon).", "HSE06 single point, 4 runs (172 atoms): 763 to 1,164 s each on 16 vCPUs (Intel Xeon)."]}